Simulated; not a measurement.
{"material": "amorphous SiO₂/largely crystalline HfO₂ with an oxide layer of 75% Lu and 25% Ga", "family": "dipole layers between amorphous silica and largely crystalline hafnia", "design": {"dopant": "Ga", "codopant": "Lu", "share": 75}, "added_cations_1e14_per_cm2": {"Ga": 1.81, "Lu": 5.44}, "method": "Learned potentials made this structure. NEP89 quenched the two films, and PET-MAD relaxed them, and then, with every mass set to 25 u, melted the middle of the stack at 5000 K, held it at 3200 K for 4.5 ps, cooled it to 1400 K in 9 ps and then to 100 K, and relaxed it. r²SCAN at 500 eV (PAW, Γ point, dipole correction) then relaxed it for up to 12 steps, towards 0.12 eV/Å. Atoms tagged 0 stayed where the potentials put them, and those tagged 2 moved as one body. The undoped stacks' and crystalline oxides' values were calculated beforehand in the DFT code, with the same PAW files. A threshold shift is the vacuum step of a blank, which is the same stack with a layer of HfO₂, less this stack's.", "check_against_measurements": "This method missed its check: for six elements, differences between mean shifts were 0.32 V off, where 0.25 was allowed and predicting no change gives 0.44. That supports a large change's direction, and not its size. The other quantities are unchecked. No measured shift was compared for Ga. No measured shift was compared for Lu.", "limits": "There is no silicon channel, gate metal or fixed charge, and the layer was put at the interface by hand. The potentials have no explicit long-range electrostatics. PET-MAD's energies favour large dipoles more than r²SCAN's do, so it probably exaggerates differences between layers. The slab's free faces can set its gap. The melt's height is fixed by an assumed volume for each oxide, which the added thickness mostly repeats.", "note": "This is one small glass. Its step scatters from glass to glass by 0.6 to 1.2 V, depending on the layer, so only the mean of many is a prediction. A state's shares are as the DFT code divides it among the atoms, and another division would give other shares.", "zero_of_the_shifts": "The blank only adds HfO₂ to HfO₂, which should shift nothing, yet its vacuum step lies 0.26 ± 0.05 V from that of the stack with no layer, for an unknown cause. So the zero of these shifts is unsure by about that much, and those from the blank were mostly more negative than the measured ones. This layer's mean shift is negative from the blank and positive from the stack with no layer, so the calculation doesn't show which way it moves a threshold.", "threshold_shift_of_all_cells_V": {"mean": -0.138, "standard_error": 0.07, "cells": 128, "mean_from_the_stack_with_no_layer": 0.127}, "r2SCAN": {"vacuum_step_hafnia_less_silica_eV": -1.536, "slab_gap_eV": 4.431, "highest_filled_state_shares": {"O": 0.92, "Si": 0.0, "Hf": 0.02, "Lu": 0.05, "Ga": 0.0}, "lowest_empty_state_shares": {"O": 0.4, "Si": 0.0, "Hf": 0.59, "Lu": 0.01, "Ga": 0.0}, "threshold_shift_V": 0.153, "largest_force_left_eV_per_angstrom": 0.09, "dopants": {"Ga": {"effective_coordination_number": 5.09, "oxygen_bond_angstrom": 1.933, "share_of_its_oxygens_on_Si": 0.1, "share_of_its_oxygens_on_Hf": 1.0}, "Lu": {"effective_coordination_number": 4.67, "oxygen_bond_angstrom": 2.158, "share_of_its_oxygens_on_Si": 0.52, "share_of_its_oxygens_on_Hf": 0.52}}, "Si_O_Si_bridges": 40, "oxygens_on_one_Si": 16, "O_O_bonds": 0}, "structure_from_the_learned_potentials": {"cell_angstrom": [10.5, 10.5, 29.0], "elements": "O O O O O O O O Si O Si O O O Si O Si O O Si O Si O O Si Si Si O O O Si O O O Si O Si O O O Si O O O O O O O O Si Si Si Si O Si O O O O Si O O Si O Si O Si O O O Si Si Hf O O Hf Hf O O O O Hf O O O O O Hf O Hf O O O O Hf O O Hf O Hf O Hf O O O O O O Hf O O O O Hf Hf Hf O Hf O O Hf O O O Hf O Hf O O O Hf Hf O O Hf O Hf O O O Hf O Hf O O Lu Lu O Lu O O O Lu O O O O O Lu O O Ga Ga Lu", "tags": "00101010110110110010100000011110010101010110100010100010111100111010101121212222121221211112112121121212221122221211212211212212212211211112121111111111111111111111", "positions_angstrom": [[5.346, 7.885, 5.512], [6.791, 5.822, 5.913], [4.122, 2.098, 9.663], [0.037, 2.566, 6.728], [5.635, 4.102, 13.963], [3.437, 4.273, 8.147], [7.428, 7.204, 12.067], [1.665, 0.792, 5.76], [2.966, 6.406, 13.204], [5.06, 2.752, 11.935], [1.586, 2.216, 6.522], [7.499, 5.238, 10.054], [10.201, 7.855, 11.111], [2.336, 8.826, 7.259], [7.276, 10.226, 9.382], [1.824, 3.416, 10.041], [7.77, 0.373, 6.361], [4.191, 5.452, 5.889], [5.528, 5.355, 11.587], [1.474, 7.513, 7.735], [10.395, 0.788, 16.805], [8.383, 5.905, 6.182], [7.542, 0.557, 7.957], [5.347, 9.317, 7.709], [9.937, 8.491, 5.972], [5.214, 8.133, 8.824], [2.143, 9.734, 5.898], [0.696, 9.536, 15.258], [6.341, 0.754, 10.352], [4.007, 8.31, 9.809], [9.947, 9.503, 10.954], [5.153, 6.782, 7.908], [8.458, 3.424, 8.048], [3.331, 4.856, 12.793], [2.932, 2.97, 8.962], [5.502, 7.37, 16.046], [5.375, 6.476, 6.311], [6.63, 8.699, 9.534], [8.534, 5.994, 7.808], [2.271, 7.371, 11.942], [9.028, 3.075, 6.55], [6.988, 2.584, 17.994], [10.021, 4.662, 9.515], [8.937, 9.77, 6.062], [10.22, 2.913, 11.582], [9.098, 7.178, 5.436], [3.725, 9.862, 5.457], [1.899, 6.135, 6.956], [9.25, 10.03, 12.346], [8.52, 4.809, 8.918], [4.91, 8.073, 14.742], [2.922, 4.879, 6.716], [5.168, 9.394, 6.08], [10.449, 7.977, 7.427], [4.946, 1.47, 10.918], [0.84, 8.941, 5.194], [5.817, 9.255, 14.087], [8.645, 7.754, 15.089], [8.82, 9.969, 9.87], [0.969, 0.689, 15.512], [6.382, 10.398, 5.647], [2.355, 1.893, 7.909], [0.995, 6.903, 10.886], [4.114, 0.384, 11.828], [7.284, 4.139, 14.004], [8.192, 1.866, 5.853], [4.845, 4.256, 12.542], [2.261, 3.598, 5.925], [1.531, 7.184, 9.361], [8.988, 4.465, 5.698], [0.434, 3.995, 10.678], [7.123, 5.735, 11.566], [3.985, 2.378, 23.381], [7.72, 0.024, 17.611], [2.696, 4.131, 23.751], [1.796, 8.033, 15.924], [1.32, 4.129, 22.282], [0.197, 9.38, 21.985], [7.977, 5.873, 21.791], [7.972, 9.374, 21.79], [6.738, 0.704, 20.047], [3.982, 9.378, 23.382], [4.074, 0.632, 19.656], [5.45, 5.878, 21.984], [5.136, 7.628, 23.802], [4.1, 4.102, 19.957], [2.724, 9.378, 21.799], [5.512, 4.096, 18.499], [9.281, 3.957, 19.589], [0.423, 4.38, 18.44], [8.433, 10.429, 14.952], [7.942, 7.626, 23.743], [4.352, 2.495, 18.06], [4.539, 5.784, 18.082], [1.319, 7.63, 22.283], [1.769, 5.9, 18.149], [2.691, 0.628, 23.753], [3.192, 9.275, 19.586], [1.674, 7.682, 20.167], [3.987, 5.878, 23.379], [7.89, 2.632, 14.177], [6.571, 4.129, 22.276], [1.646, 0.477, 20.009], [10.382, 7.63, 23.806], [5.138, 4.128, 23.804], [2.694, 7.631, 23.755], [5.676, 1.047, 16.101], [10.499, 7.469, 16.722], [9.23, 9.378, 23.374], [2.727, 5.882, 21.798], [0.2, 2.38, 21.985], [5.446, 9.38, 21.986], [1.613, 4.226, 20.206], [9.232, 2.379, 23.375], [8.641, 6.207, 16.494], [5.774, 7.457, 18.072], [5.133, 0.629, 23.806], [2.895, 2.374, 19.626], [7.94, 0.63, 23.739], [10.38, 0.629, 23.803], [9.134, 9.265, 16.464], [5.033, 9.346, 18.135], [7.943, 4.131, 23.752], [7.857, 7.976, 17.573], [6.563, 0.63, 22.274], [7.974, 2.387, 21.791], [5.593, 0.78, 18.202], [0.203, 5.881, 21.99], [10.385, 4.127, 23.805], [9.394, 0.969, 19.685], [1.317, 0.629, 22.281], [9.232, 5.877, 23.377], [1.291, 2.497, 18.352], [6.998, 7.532, 20.012], [6.566, 7.63, 22.273], [2.541, 0.92, 15.71], [3.073, 5.896, 19.691], [4.27, 7.582, 19.785], [10.114, 9.299, 18.534], [2.725, 2.376, 21.799], [8.122, 5.776, 19.744], [5.448, 2.38, 21.986], [8.065, 2.364, 19.734], [6.752, 4.134, 20.161], [4.405, 7.096, 13.532], [8.18, 9.499, 19.513], [9.437, 1.618, 12.981], [2.234, 8.718, 17.823], [7.742, 1.573, 16.07], [3.555, 8.938, 15.161], [7.12, 5.567, 17.971], [9.822, 6.396, 19.063], [4.297, 0.434, 14.714], [2.03, 6.618, 14.495], [0.42, 1.569, 14.315], [7.66, 5.079, 15.224], [7.84, 4.651, 12.571], [0.84, 5.407, 11.443], [7.84, 8.736, 13.447], [0.937, 10.073, 10.725], [9.864, 4.679, 16.814], [0.377, 0.688, 18.651], [0.621, 7.67, 18.601], [2.864, 9.382, 11.064]]}, "structure_after_r2SCAN": {"cell_angstrom": [10.5, 10.5, 29.0], "elements": "O O O O O O O O Si O Si O O O Si O Si O O Si O Si O O Si Si Si O O O Si O O O Si O Si O O O Si O O O O O O O O Si Si Si Si O Si O O O O Si O O Si O Si O Si O O O Si Si Hf O O Hf Hf O O O O Hf O O O O O Hf O Hf O O O O Hf O O Hf O Hf O Hf O O O O O O Hf O O O O Hf Hf Hf O Hf O O Hf O O O Hf O Hf O O O Hf Hf O O Hf O Hf O O O Hf O Hf O O Lu Lu O Lu O O O Lu O O O O O Lu O O Ga Ga Lu", "tags": "00101010110110110010100000011110010101010110100010100010111100111010101121212222121221211112112121121212221122221211212211212212212211211112121111111111111111111111", "positions_angstrom": [[5.346, 7.885, 5.512], [6.791, 5.822, 5.913], [4.119, 2.102, 9.687], [0.037, 2.566, 6.728], [5.694, 4.188, 13.914], [3.437, 4.273, 8.147], [7.405, 7.258, 11.929], [1.665, 0.792, 5.76], [3.045, 6.416, 13.139], [5.126, 2.759, 11.943], [1.586, 2.216, 6.522], [7.453, 5.215, 10.002], [10.222, 7.83, 11.05], [2.336, 8.826, 7.259], [7.295, 10.214, 9.364], [1.824, 3.418, 10.032], [7.77, 0.373, 6.361], [4.191, 5.452, 5.889], [5.519, 5.37, 11.516], [1.474, 7.513, 7.735], [10.585, 0.831, 16.626], [8.383, 5.905, 6.182], [7.542, 0.557, 7.957], [5.347, 9.317, 7.709], [9.937, 8.491, 5.972], [5.214, 8.133, 8.824], [2.143, 9.734, 5.898], [0.869, 9.61, 15.048], [6.378, 0.763, 10.348], [4.028, 8.307, 9.835], [10.017, 9.471, 10.837], [5.153, 6.782, 7.908], [8.458, 3.424, 8.048], [3.367, 4.855, 12.762], [2.932, 2.97, 8.962], [5.622, 7.46, 15.875], [5.375, 6.476, 6.311], [6.638, 8.7, 9.521], [8.534, 5.994, 7.808], [2.291, 7.355, 11.909], [9.028, 3.075, 6.55], [7.207, 2.596, 17.814], [10.027, 4.71, 9.499], [8.937, 9.77, 6.062], [10.176, 2.913, 11.483], [9.098, 7.178, 5.436], [3.725, 9.862, 5.457], [1.899, 6.135, 6.956], [9.378, 10.021, 12.234], [8.52, 4.809, 8.918], [5.022, 8.144, 14.562], [2.922, 4.879, 6.716], [5.168, 9.394, 6.08], [10.449, 7.977, 7.427], [4.99, 1.489, 10.914], [0.84, 8.941, 5.194], [5.95, 9.297, 13.893], [8.814, 7.761, 14.923], [8.853, 9.94, 9.799], [1.121, 0.764, 15.305], [6.382, 10.398, 5.647], [2.355, 1.893, 7.909], [1.024, 6.881, 10.856], [4.188, 0.415, 11.878], [7.342, 4.181, 13.912], [8.192, 1.866, 5.853], [4.881, 4.28, 12.505], [2.261, 3.598, 5.925], [1.568, 7.158, 9.342], [8.988, 4.465, 5.698], [0.435, 4.011, 10.643], [7.105, 5.774, 11.486], [4.264, 2.394, 23.184], [7.924, 0.037, 17.427], [2.975, 4.147, 23.554], [1.972, 8.13, 15.771], [1.598, 4.146, 22.084], [0.476, 9.396, 21.788], [8.256, 5.889, 21.594], [8.251, 9.391, 21.593], [6.991, 0.724, 19.857], [4.261, 9.394, 23.185], [4.317, 0.671, 19.491], [5.729, 5.895, 21.786], [5.415, 7.644, 23.605], [4.354, 4.123, 19.78], [3.002, 9.394, 21.602], [5.741, 4.116, 18.317], [9.523, 3.974, 19.349], [0.667, 4.41, 18.216], [8.588, 10.463, 14.763], [8.22, 7.643, 23.546], [4.569, 2.522, 17.877], [4.765, 5.797, 17.894], [1.598, 7.647, 22.086], [1.997, 5.951, 17.945], [2.97, 0.644, 23.556], [3.443, 9.307, 19.41], [1.915, 7.701, 19.972], [4.266, 5.894, 23.182], [7.899, 2.649, 14.009], [6.85, 4.146, 22.079], [1.891, 0.497, 19.815], [10.661, 7.647, 23.609], [5.417, 4.145, 23.607], [2.972, 7.647, 23.557], [5.839, 1.056, 15.929], [10.688, 7.533, 16.542], [9.509, 9.394, 23.177], [3.006, 5.898, 21.601], [0.479, 2.396, 21.788], [5.725, 9.396, 21.789], [1.866, 4.253, 19.99], [9.511, 2.395, 23.178], [8.854, 6.229, 16.325], [5.984, 7.476, 17.896], [5.412, 0.645, 23.609], [3.132, 2.406, 19.425], [8.219, 0.647, 23.542], [10.659, 0.645, 23.606], [9.318, 9.299, 16.283], [5.252, 9.367, 17.994], [8.222, 4.148, 23.555], [8.06, 7.996, 17.399], [6.842, 0.646, 22.077], [8.253, 2.403, 21.594], [5.806, 0.794, 18.028], [0.482, 5.897, 21.793], [10.664, 4.144, 23.608], [9.644, 0.998, 19.495], [1.596, 0.646, 22.084], [9.511, 5.893, 23.18], [1.524, 2.515, 18.151], [7.244, 7.549, 19.835], [6.845, 7.646, 22.076], [2.697, 1.015, 15.434], [3.31, 5.916, 19.486], [4.506, 7.595, 19.6], [10.344, 9.33, 18.343], [3.004, 2.392, 21.602], [8.365, 5.788, 19.552], [5.726, 2.396, 21.788], [8.316, 2.382, 19.544], [7.007, 4.146, 19.97], [4.486, 7.147, 13.378], [8.411, 9.507, 19.318], [9.456, 1.59, 12.88], [2.459, 8.778, 17.65], [7.901, 1.605, 15.907], [3.681, 9.039, 14.935], [7.341, 5.598, 17.799], [10.051, 6.422, 18.866], [4.472, 0.537, 14.446], [2.168, 6.635, 14.458], [0.498, 1.662, 14.157], [7.788, 5.056, 15.153], [7.866, 4.737, 12.495], [0.858, 5.395, 11.436], [7.97, 8.743, 13.307], [1.01, 10.014, 10.59], [10.101, 4.714, 16.605], [0.617, 0.704, 18.454], [0.852, 7.697, 18.413], [2.914, 9.379, 11.112]]}, "run_times": ["melt and quench of 2 cells with the learned potential PET-MAD, 64 runs (164 atoms): 2,304 to 6,166 s each on 4 vCPUs (AMD EPYC, Intel Xeon).", "r²SCAN relaxation, 128 runs (164 atoms): 111 to 1,505 s each on 16 vCPUs (AMD EPYC, Intel Xeon).", "HSE06 single point, 4 runs (164 atoms): 470 to 1,416 s each on 16 vCPUs (AMD EPYC, Intel Xeon)."]}